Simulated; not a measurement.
{"formula": "ZnNiAlO4", "space_group": "C2/c", "property": "lattice thermal conductivity", "of": {"temperature_K": 300}, "method": {"name": "the phonons' Boltzmann equation with three-phonon, four-phonon and isotope scattering but none by spins, and wave-like tunnelling between branches, on forces from r²SCAN+U", "program": "The DFT code, phono3py 4.13 and FourPhonon 1.3, with our own scripts for the force constants", "known_error": "In our test of r²SCAN near 300 K on 44 crystals that are bonded in three dimensions, it lay typically 13% above single crystals' measured values and 50% above polycrystals', and one in ten was off by a factor of 2. None of those was a metal or a magnet, or held hydrogen."}, "notes": ["The conductivity is a mean over directions, for the perfect lattice as it is at 0 K, whether or not that survives to this temperature.", "The force constants were fitted to the forces in 50 randomly displaced supercells, with Born charges found by perturbation theory with PBEsol+U, on the crystal as relaxed in that, with a U of 6.2 eV on Ni.", "The forces are those of the antiferromagnetic state that was calculated, at 0 K. Heat that the spins carry is left out, and so is their scattering of phonons. That scattering would lower the lattice's part, above all where the spins are disordered. In our test at 300 K, MnF₂, MnO and MnTe, and NiO and Fe₂O₃ with a U, came out at 0.7 to 1.4 times their measured conductivities, but Cr₂O₃ at 3.4 times.", "The strongest bonds set the cubic forces' share, which says little of a loosely held atom.", "The carriers' medians are weighted by the heat that each mode carries, and that of the free path needn't be the product of the other two. These medians follow whichever modes still carry the heat, so more scattering can raise them.", "Branches are counted from the lowest at each wavevector.", "The phonons' mesh has 450 wavevectors, and a listed mode's share of the heat is that of all its equivalent wavevectors together. The modes nearest Γ also stand for the longer waves that the mesh misses, so their shares, and those of the lowest frequencies, depend on the mesh.", "Tunnelling between branches is in the conductivity, and is left out of the shares of the heat and of the medians.", "The crystal is taken as perfectly ordered, and any mixing of its elements on one kind of site, as in a solid solution, would usually lower the conductivity, and greatly if their masses differ widely.", "An element's sites are numbered in the order in which the structure lists them.", "The heat capacity and the diffusivity too are the vibrations' alone.", "Wavevectors q are in the reciprocal axes of the conventional cell.", "The remaining notes are on the crystal's structure and ground state.", "In our tests on oxides, the gap in r²SCAN with a U missed measured ones by 0.5 eV on average, and was about as often too wide as too narrow.", "r²SCAN+U can choose the wrong magnetic order, or give one to a crystal that really has none.", "With a U, an order of the d orbitals can distort a crystal far more than it really does."], "caution": "The crystal's structure or ground state is in some doubt; see the notes after the results.", "structure": {"cell": {"a": 8.001, "b": 8.002, "c": 5.756, "beta": 133.04}, "sites": [["Zn", "4e", 0, 0.3816, 0.25], ["Ni", "4c", 0.25, 0.25, 0], ["Al", "4a", 0, 0, 0], ["O", "8f", 0.0113, 0.2339, 0.9935], ["O", "8f", 0.2181, 0.0119, 0.9595]], "relaxed_in": "r²SCAN+U (U = 2.4 eV on Ni)", "starting_structure": "a guess, made by putting other elements into a structure that a learned potential had relaxed, and scaling its cell"}, "values": {"conductivity_W_per_m_K": 26, "conductivity_by_axis_W_per_m_K": {"a": 28, "b": 25, "c": 26}, "principal_conductivities_W_per_m_K": [24, 25, 28], "isotopically_pure_conductivity_W_per_m_K": 27, "conductivity_in_100_nm_grains_W_per_m_K": 12, "conductivity_by_axis_within_one_100_nm_grain_W_per_m_K": {"a": 13, "b": 12, "c": 13}, "frequency_below_which_heat_is_carried_in_100_nm_grains_cm-1": {"50%": 115, "90%": 304}, "percent_of_heat_by_the_lowest_three_branches_in_100_nm_grains": 71, "lattice_thermal_diffusivity_mm2_per_s": 8.4, "isochoric_heat_capacity_MJ_per_m3_K": 3.07, "heat_carriers": {"median_free_path_nm": 130, "median_speed_km_per_s": 4.2, "median_lifetime_ps": 24, "percent_of_heat_capacity_that_carries_half_the_heat": 0.74}, "frequency_below_which_heat_is_carried_cm-1": {"50%": 87, "90%": 232}, "percent_of_heat_by_frequency_cm-1": {"0 to 50": 20, "50 to 100": 40, "100 to 150": 25, "150 to 200": 3, "200 to 250": 4, "250 to 300": 3, "over 300": 5}, "percent_of_heat_by_branch": {"1": 28, "2": 37, "3": 21, "4": 1, "5": 1, "6": 0, "7 to 42": 12}, "modes_that_carry_the_most_heat": [{"branch": 2, "at": "q = (1/5, 0, −1/9)", "equivalent_wavevectors": 2, "frequency_cm-1": 41, "speed_km_per_s": 4.7, "lifetime_ps": 140, "percent_of_heat": 3.1}, {"branch": 1, "at": "q = (1/5, 0, −1/9)", "equivalent_wavevectors": 2, "frequency_cm-1": 39, "speed_km_per_s": 4.7, "lifetime_ps": 140, "percent_of_heat": 3.1}, {"branch": 1, "at": "q = (0, 0, 1/9)", "equivalent_wavevectors": 2, "frequency_cm-1": 41, "speed_km_per_s": 4.5, "lifetime_ps": 150, "percent_of_heat": 3.0}, {"branch": 2, "at": "q = (0, 1/5, 0)", "equivalent_wavevectors": 2, "frequency_cm-1": 40, "speed_km_per_s": 4.7, "lifetime_ps": 120, "percent_of_heat": 2.5}, {"branch": 2, "at": "q = (0, 1/5, 1/9)", "equivalent_wavevectors": 4, "frequency_cm-1": 57, "speed_km_per_s": 4.6, "lifetime_ps": 70, "percent_of_heat": 2.5}, {"branch": 2, "at": "q = (1/5, 1/5, −1/9)", "equivalent_wavevectors": 4, "frequency_cm-1": 54, "speed_km_per_s": 4.5, "lifetime_ps": 72, "percent_of_heat": 2.5}, {"branch": 3, "at": "q = (1/5, 1/5, −1/9)", "equivalent_wavevectors": 4, "frequency_cm-1": 92, "speed_km_per_s": 7.2, "lifetime_ps": 28, "percent_of_heat": 2.4}, {"branch": 2, "at": "q = (0, 0, 1/9)", "equivalent_wavevectors": 2, "frequency_cm-1": 41, "speed_km_per_s": 4.5, "lifetime_ps": 110, "percent_of_heat": 2.4}], "heat_capacity_weighted_anharmonic_linewidth_percent_of_frequency": 0.88, "cubic_forces_at_classical_thermal_displacements_percent_of_harmonic": 14, "four_phonon_percent_of_heat_carrying_phonons_scattering": 3, "tunnelling_percent_of_conductivity": 2}, "ground_state": {"method": "r²SCAN+U", "program": "dft", "energy_above_hull_meV_per_atom": 0, "magnetic_order": "antiferromagnetic", "kind_of_order_is_decided_in_this_method": false}, "notes_on_the_results": {"notes": ["The direction of the lowest principal value lies 7° from the normal to a and b.", "The conductivity would be 3% higher without four-phonon scattering, and unchanged in the relaxation-time approximation.", "Our own correction for the longest sound waves, which phono3py's mesh samples poorly, gives 17% of the conductivity.", "The grains' walls are taken to scatter every phonon. The conductivity in grains includes 0.45 W/(m K) of tunnelling, which was calculated again with the walls' scattering added to the modes' widths. The values by axis within one grain include tunnelling.", "By the fitted force constants, the lowest optical mode at Γ is 180 cm⁻¹, moving the atoms mostly along a, with 93% of its kinetic energy on Zn; and the lowest mode of the waves that double the cell, at q = (1/2, 1/2, 0), is 101 cm⁻¹, with 31% of its kinetic energy on Zn, 31% on O (16% on O1 and 14% on O2), 20% on Al and 18% on Ni. A mode can be low because its atoms are heavy, so these shares needn't show which atom is held most loosely.", "A separate calculation of its harmonic spectrum, by frozen waves, found no imaginary mode at its own wavevectors.", "The remaining notes are on the crystal's structure and ground state.", "The crystal's relaxation began in space group Imma with 14 atoms in the primitive cell, and didn't keep that symmetry.", "Against the structure on which the magnetic orders were first compared, the lowest one's relaxation strains the crystal by up to 3.0% and shifts atoms by up to 0.07 Å."]}, "run_times": {"this_property": ["Drawing of randomly displaced supercells: 3 s on 4 vCPUs (AMD EPYC).", "r²SCAN+U single point, 54 runs (spin-polarised): from 52 s (84 atoms, 18 k-points) to 7.7 min (140 atoms, 36 k-points) on 16 vCPUs, summing to 2.5 h.", "PBEsol+U single point, 2 runs (28 atoms, 32 k-points, spin-polarised): 22 to 24 s each on 4 vCPUs (AMD EPYC).", "PBEsol+U single point, 3 runs (spin-polarised): from 11 s (14 atoms, 300 k-points) to 54 s (28 atoms, 150 k-points) on 16 vCPUs, summing to 97 s.", "PBEsol+U search for the lowest filling of the orbitals (28 atoms, 8 k-points, spin-polarised, light settings): 12 s on 4 vCPUs (AMD EPYC).", "PBEsol+U relaxation (28 atoms, 72 k-points, spin-polarised, 9 steps): 55 s on 16 vCPUs (AMD EPYC).", "PBEsol+U single point with band energies, 3 runs (14 atoms, 300 k-points, spin-polarised): from 14 s (bands at 23 k-points) to 22 s (bands at 456 k-points) on 16 vCPUs (AMD EPYC), summing to 51 s.", "PBEsol+U DFPT permittivity and Born charges with their ground state (14 atoms, 300 k-points, 672-point k-mesh for the density and further k-points of its own for the field's response, spin-polarised): 4.6 min on 16 vCPUs (AMD EPYC).", "phono3py and FourPhonon, phonon Boltzmann transport with three-phonon scattering and randomly sampled four-phonon processes, after a fit of force constants to given forces (14 atoms, 450 three-phonon q-points): 7.8 min on 16 vCPUs (AMD EPYC).", "Together these used 44 vCPU-hours."]}}